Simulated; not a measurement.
{"formula": "CaPd2SbH", "space_group": "Cmcm", "property": "relaxed structure and formation energy", "method": {"name": "r²SCAN", "program": "dft", "known_error": "On compounds other than oxides and halides in our tests, it missed measured formation enthalpies by 0.06 eV per atom and volumes by 1.6% on average. Its competing phases and elements may have used any of our builds. Put on one zero, their energies agreed within 0.13 meV per atom in nine of ten, but about one magnetic run in fifty ended in another state."}, "notes": ["The values with spin–orbit coupling rest on a further run, with no atom moved. All the others leave it out.", "The hull is built from a list of measured and predicted phases of these elements, in the same method. Most of those were relaxed by a learned potential and then loosely by DFT, which in a few left the potential's cell as it was.", "In our tests the cohesive energies of 22 transition metals missed by 0.4 eV per atom on average, and a compound carries its elements' errors in proportion.", "The states at the Fermi level are averaged over about 0.1 eV.", "The formation energy leaves out zero-point energy, which matters with so much hydrogen.", "Our list of phases has no other structure of this formula, so none was compared."], "structure": {"cell": {"a": 4.1, "b": 11.364, "c": 7.507}, "sites": [["Ca", "4c", 0, 0.452, 0.25], ["Pd", "8f", 0, 0.1508, 0.0536], ["Sb", "4c", 0, 0.7308, 0.25], ["H", "4a", 0, 0, 0]], "relaxed_in": "r²SCAN", "before_relaxation": {"source": "a calculated one from the Alexandria database", "space_group": "Cmcm", "cell": {"a": 4.075, "b": 11.536, "c": 7.561}, "sites": [["Ca", "4c", 0, 0.4554, 0.25], ["Pd", "8f", 0, 0.1498, 0.0534], ["Sb", "4c", 0, 0.733, 0.25], ["H", "4a", 0, 0, 0]]}}, "values": {"formation_energy_eV_per_atom": -0.709, "energy_above_hull_meV_per_atom": 7, "cohesive_energy_eV_per_atom": 3.74, "band_gap_eV": 0.0, "states_at_fermi_level_per_eV_per_atom": 0.29, "unenhanced_sommerfeld_coefficient_mJ_per_K2_per_mol_of_atoms": 0.68, "density_g_per_cm3": 7.13, "volume_Å3_per_atom": 17.49, "magnetic_order": "none", "formation_energy_with_spin_orbit_eV_per_atom": -0.705, "band_gap_with_spin_orbit_eV": 0.0, "states_at_fermi_level_with_spin_orbit_per_eV_per_atom": 0.28, "dimensions_of_bonding": 3, "is_polar": false, "nearest_neighbours_Å": {"Pd–H": 1.76, "Pd–Sb": 2.65, "Ca–H": 2.83}, "neighbours": {"Ca": "4 H at 2.83 Å, 3 Sb (1 at 3.17 and 2 at 3.24 Å) and 8 Pd (4 at 3.28 and 4 at 3.39 Å)", "Pd": "1 H at 1.76 Å, 3 Sb (1 at 2.65 and 2 at 2.68 Å), 3 Pd (1 at 2.95 and 2 at 3.15 Å) and 4 Ca (2 at 3.28 and 2 at 3.39 Å)", "Sb": "6 Pd (2 at 2.65 and 4 at 2.68 Å) and 3 Ca (1 at 3.17 and 2 at 3.24 Å)", "H": "2 Pd at 1.76 Å (180° apart) and 4 Ca at 2.83 Å"}, "shortest_distances_of_other_pairs_Å": {"Ca–Ca": 3.91}, "lowest_mixture_of_other_formulas": [{"formula": "CaPdH3", "space_group": "Pm-3m", "share_of_atoms": 0.333, "formation_energy_eV_per_atom": -0.576, "structure_is_from": "the Materials Project"}, {"formula": "CaPd3Sb2", "space_group": "C2/m", "share_of_atoms": 0.32, "formation_energy_eV_per_atom": -0.744, "structure_is_from": "Alexandria"}, {"formula": "Ca2Pd9Sb3", "space_group": "Cmcm", "share_of_atoms": 0.187, "formation_energy_eV_per_atom": -0.666, "structure_is_by_analogy": true}, {"formula": "CaPdSb", "space_group": "Pnma", "share_of_atoms": 0.16, "formation_energy_eV_per_atom": -1.014, "structure_is_from": "the Materials Project"}], "energy_above_that_mixture_meV_per_atom": 7}, "notes_on_the_results": {"notes": ["DFT reaches this structure both by itself and after a learned potential has taken the relaxation's first steps. No distortion of lower symmetry was looked for, except any that an order of spins or orbitals brings, so the crystal may be unstable against one.", "Through its 4 H, Ca shares edges with 4 Ca, and corners with 4 Ca (Ca–H–Ca 180°). That count leaves out Pd and Sb.", "The formation energy is relative to fcc Ca, fcc Pd (ferromagnetic in r²SCAN, unlike the real metal; the moments lower that metal by about 10 meV per Pd atom), rhombohedral Sb and H₂ molecules.", "No lower state came from starting with parallel spins."]}, "run_times": {"relaxation_and_ground_state": ["The learned potential PET-MAD, first guess at the structure, which DFT may not use (10 atoms): 8 s on 4 vCPUs (Intel Xeon).", "r²SCAN single point, 6 runs (10 atoms): from 8 s (48 k-points, spin-polarised) to 24 s (540 k-points) on 4 vCPUs (Intel Xeon), summing to 1.7 min.", "r²SCAN relaxation (10 atoms, 240 k-points, 8 steps): 22 s on 16 vCPUs (Intel Xeon).", "r²SCAN relaxation (10 atoms, 96 k-points, 9 steps): 24 s on 4 vCPUs (Intel Xeon).", "r²SCAN single point with band energies (10 atoms, 240 k-points, bands at 244 k-points): 11 s on 16 vCPUs (Intel Xeon).", "r²SCAN single point with density of states (10 atoms, 108 k-points, 864-point k-mesh for the density of states): 10 s on 16 vCPUs (Intel Xeon).", "r²SCAN+SOC single point with density of states (10 atoms, 108 k-points, 864-point k-mesh for the density of states): 36 s on 16 vCPUs (Intel Xeon).", "Together these used 30 vCPU-minutes."]}}